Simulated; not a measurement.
{"formula": "Sr2YCu2FeO7", "space_group": "Ima2", "property": "band gap", "method": {"name": "HSE06, without phonons or spin–orbit coupling", "program": "dft", "known_error": "In our tests on 44 magnetic insulators of 3d metals, HSE06 missed the measured gap, mostly an edge of absorption, by 0.7 eV on average, and was usually too wide."}, "notes": ["HSE06 can hold up moments and open a false gap in a compound that is really a metal, as many with one d electron or a mixed valence are.", "Excitations within a partly filled d shell can absorb light far below this gap.", "Coordinates of k are in the reciprocal axes of the conventional cell.", "The remaining notes are on the crystal's structure and ground state.", "r²SCAN binds monovalent Cu in oxides too weakly against divalent Cu and the metal, by about 0.1 eV for each Cu atom in our test against measurement. So it makes Cu₂O unstable against CuO and Cu, though the real one is stable.", "r²SCAN+U can choose the wrong magnetic order, or give one to a crystal that really has none."], "caution": "The crystal's structure or ground state is in some doubt; see the notes after the results.", "values": {"band_gap_eV": 2.81, "gap_type": "indirect", "valence_top_at": "zone-boundary point k = (0.5, 0.5, 0)", "conduction_bottom_at": "zone-boundary point k = (0, 0.5, 0.5)", "least_direct_gap_eV": 3.16, "least_direct_gap_at": "zone-boundary point k = (0, 0.5, 0.5)", "sizes_of_the_largest_moments_within_atomic_spheres_μB": {"Fe": 3.74, "Cu": 0.68, "O": 0.18}}, "structure": {"cell": {"a": 22.99, "b": 5.452, "c": 5.377}, "sites": [["Sr", "8c", 0.1499, 0.0134, 0], ["Y", "4a", 0, 0, 0.0032], ["Cu", "8c", 0.0713, 0.5004, 0.0035], ["Fe", "4b", 0.25, 0.5669, 0.9555], ["O", "4b", 0.25, 0.6138, 0.6028], ["O", "8c", 0.0615, 0.2471, 0.251], ["O", "8c", 0.0644, 0.748, 0.2558], ["O", "8c", 0.1743, 0.0394, 0.5213]], "relaxed_in": "r²SCAN+U (U = 2.5 eV on Fe)", "starting_structure": "a calculated one from the Materials Project"}, "ground_state": {"method": "r²SCAN+U", "program": "dft", "energy_above_hull_meV_per_atom": 7, "band_gap_eV": 0.5, "magnetic_order": "antiferromagnetic"}, "notes_on_the_results": {"notes": ["The remaining notes are on the crystal's structure and ground state.", "Learned potentials relaxed some other structures of this formula and put them higher, and DFT didn't calculate them, so one may still be lower."]}, "run_times": {"this_property": ["HSE06 single point with band energies (26 atoms, 25 k-points, bands at 6 k-points, spin-polarised): 1.9 min on 16 vCPUs (AMD EPYC)."]}}